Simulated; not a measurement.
{"formula": "TlSbSeS", "space_group": "P-1", "property": "spin–orbit splittings at the band edges", "method": {"name": "r²SCAN with spin–orbit coupling", "program": "dft", "known_error": "In our tests on 11 semiconductors with no atom heavier than tellurium, r²SCAN's split-off energies were typically 5% under the measured ones (in Carrier and Wei, arXiv:cond-mat/0403409), while its gaps are usually too narrow, and its spin splittings have had only one test against measurement (Sakano et al., arXiv:1205.3005)."}, "notes": ["The bands, and so the gap, were made self-consistent with spin–orbit coupling, with no atom moved.", "The crystal has an inversion, which with time reversal keeps every level twofold, so no band's spins are split.", "Coordinates of k are in the reciprocal axes of the conventional cell.", "The remaining notes are on the crystal's structure and ground state.", "Without spin–orbit coupling, a narrow gap in r²SCAN+rVV10 of a compound of Sb, Te, Hg or Tl can be too wide as well as too narrow."], "values": {"r²SCAN_gap_without_the_coupling_eV": 0.98, "r²SCAN_gap_with_the_coupling_eV": 0.93, "valence_top_at": "zone-boundary point k = (0.5, 0.5, 0.5)", "conduction_bottom_at": "near k = (0.51, 0.36, 0.28)", "valence_spin_splitting_meV": 0, "valence_spin_splitting_coefficient_α_eV_Å": 0, "conduction_spin_splitting_meV": 0, "conduction_spin_splitting_coefficient_α_eV_Å": 0}, "structure": {"cell": {"a": 6.14, "b": 6.333, "c": 7.06, "alpha": 72.11, "beta": 59.8, "gamma": 81.96}, "sites": [["Tl", "2i", 0.1156, 0.3692, 0.2161], ["Sb", "2i", 0.3737, 0.0979, 0.7585], ["Se", "2i", 0.2147, 0.839, 0.2501], ["S", "2i", 0.4432, 0.733, 0.6814]], "relaxed_in": "r²SCAN+rVV10", "starting_structure": "a calculated one, made by putting other elements into a structure from the Materials Project or the Crystallography Open Database and relaxing it with the learned potential PET-OMat"}, "ground_state": {"method": "r²SCAN+rVV10", "program": "dft", "energy_above_hull_meV_per_atom": 15, "magnetic_order": "none"}, "notes_on_the_results": {"notes": ["Without the coupling, neither edge is a threefold level that lies clear of the other bands, so no split-off energy is given."]}, "run_times": {"this_property": ["r²SCAN single point, 2 runs (8 atoms): 7 s (48 k-points) and 18 s (180 k-points) on 4 vCPUs (Intel Xeon).", "r²SCAN single point with band energies, 3 runs (8 atoms, 48 k-points): from 11 s (bands at 60 k-points) to 16 s (bands at 190 k-points) on 4 vCPUs, summing to 42 s.", "r²SCAN+SOC single point with band energies (8 atoms, 48 k-points, with a search for the band edges over many further k-points): 30 s on 16 vCPUs (Intel Xeon).", "Together these used 12 vCPU-minutes."]}}